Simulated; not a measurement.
{"formula": "Sr2CaYTe4", "space_group": "P2/m", "property": "orbital make-up of the electronic states", "method": {"name": "r²SCAN+rVV10, with Löwdin's projections of the states", "program": "our DFT code", "known_error": "In our tests on 61 crystals, our DFT code and VASP agreed within 0.05 eV on a centre and 1 point on a share nine times in ten, but another choice of orbitals often changes a share by 10 to 60% of itself, and typically moves a centre by 0.1 eV, or by 0.3 for an early metal's d and 0.7 for a metal's p."}, "notes": ["Our DFT code projects the states on free atoms' orbitals, made orthogonal by Löwdin's method, and our own script averages over energy, so counts and shares are approximate.", "A shell's centre is the mean energy of the middle 80% of its filled states, over all its element's atoms, and its marks are the means around their 10% and 90% points. Its count includes its share of the bonds, so a formally empty shell has one too.", "Energies are from the Fermi level, and states are counted down to −17 eV. A shell may have gaps between its marks, so its centre is a mean and needn't be a level. Weight in a distant band can pull a mark far out, and the centre too.", "Densities of states are of both spins, and are converged to about 5%, except beside narrow peaks and in dips. Those at the Fermi level are averaged over about 0.1 eV, so beside a steep edge they take in its tail.", "The rest of the states lies in shells that aren't named, such as most elements' outer s, or in no orbital, as between the atoms. Most metals' empty p shells aren't projected on, so their neighbours' counts and shares take in part of that weight.", "The empty d shells of Sr and Ca are projected on for the shares, and not for the counts.", "The d shells of Sr, Ca and Y are wide enough to take in part of the neighbours' states, so their weight in the filled states and at the Fermi level can be too high.", "These states are calculated without spin–orbit coupling, which would split Te 5p."], "structure": {"cell": {"a": 7.858, "b": 4.521, "c": 7.907, "beta": 109.23}, "sites": [["Sr", "1a", 0, 0, 0], ["Sr", "1e", 0.5, 0.5, 0], ["Ca", "1f", 0, 0.5, 0.5], ["Y", "1g", 0.5, 0, 0.5], ["Te", "2m", 0.2484, 0, 0.7341], ["Te", "2n", 0.2589, 0.5, 0.2674]], "relaxed_in": "r²SCAN+rVV10", "starting_structure": "a calculated one from the Alexandria database"}, "values": {"filled_shells": {"Y 4d": {"electrons_per_atom": 2.1, "centre_eV": null, "lower_mark_eV": null, "upper_mark_eV": -0.2}, "Te 5s": {"electrons_per_atom": 1.8, "centre_eV": -12.36, "lower_mark_eV": -12.7, "upper_mark_eV": -12.2}, "Te 5p": {"electrons_per_atom": 5.1, "centre_eV": -3.96, "lower_mark_eV": -5.1, "upper_mark_eV": -3.1}}, "states_at_the_fermi_level_per_eV_per_atom": 0.29, "mean_states_per_eV_per_atom_in_ranges_from_the_fermi_level": {"−1.5 to 0 eV": 0.083, "−0.3 to 0 eV": 0.24, "0 to 0.3 eV": 0.38, "0 to 1.5 eV": 0.54}, "shares_at_the_fermi_level_percent": {"Y 4d": 49, "Sr 4d": 28, "Ca 3d": 10, "Te 5p": 7, "the rest": 6}, "states_at_the_fermi_level_per_eV_per_atom_of_its_element": {"Sr 4d": 0.32, "Ca 3d": 0.22, "Y 4d": 1.12, "Te 5s": 0.002, "Te 5p": 0.039}}, "ground_state": {"method": "r²SCAN+rVV10", "program": "our DFT code", "energy_above_hull_meV_per_atom": 28, "magnetic_order": "none"}, "notes_on_the_results": {"notes": ["Part of Y 4d lies far down, among the s bands, which pull its lower mark down to −9.4 eV, and can pull its centre too, which comes out at −3.53 eV, so neither is given as a value.", "Within 1.5 eV of the Fermi level the density of states, per eV and atom and averaged over about 0.1 eV, is highest (0.96) at the upper end of that range. Unaveraged, it is under 0.002, as in a gap or a very light band, from about −2.34 to −0.79 eV."]}, "run_times": {"this_property": ["Our DFT code, r²SCAN+rVV10 single point with density of states, 2 runs (8 atoms, 200 k-points, 1,215-point k-mesh for the density of states): 37 to 46 s each on 16 vCPUs (AMD EPYC).", "Of these, the runs added for the analysis of the shells (methods run: r²SCAN+rVV10) used 9.9 vCPU-minutes.", "Of these, the runs added for the analysis of the Fermi level (methods run: r²SCAN+rVV10) used 12 vCPU-minutes.", "A calculation may also rest on runs that weren't added for it."]}}